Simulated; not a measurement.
{"formula": "C5H11NO2", "space_group": "Pnma", "property": "effective masses", "method": {"name": "r²SCAN+rVV10 without spin–orbit coupling or phonons, as the bare bands' conductivity masses, averaged over each edge's carriers at 300 K", "program": "The DFT code and BoltzTraP2 26.3.1"}, "notes": ["A carrier's mass is the harmonic mean over directions.", "The distance to the next band is the least at one k-point, among the states within 0.1 eV of the edge.", "A density-of-states mass gives the effective density of states at 300 K, and can lie under the conductivity mass where a band isn't parabolic.", "Coordinates of k are in the reciprocal axes of the conventional cell.", "The remaining notes are on the crystal's structure and ground state.", "In a crystal of molecules, the gap in r²SCAN+rVV10 was typically 35 to 45% narrower than by G₀W₀ in our tests."], "caution": "Some of these results are doubtful; see the notes after them.", "values": {"electron_mass_mₑ": 1.9, "electron_masses_by_direction_mₑ": {"along c": 1.1, "along a": 3.0, "along b": 3.2}, "electron_density_of_states_mass_mₑ": 3.0, "effective_density_of_conduction_states_at_300_K_per_cm3": 1.3e+20, "conduction_bottom_at": "near k = (0, 0.2, 0)", "distance_to_the_next_conduction_band_eV": 0.0, "hole_mass_mₑ": 26, "hole_masses_by_direction_mₑ": {"along a": 20, "along c": 22, "along b": 48}, "hole_density_of_states_mass_mₑ": 18, "effective_density_of_valence_states_at_300_K_per_cm3": 2e+21, "valence_top_at": "near k = (0, 0.2, 0)", "distance_to_the_next_valence_band_eV": 0.0}, "structure": {"cell": {"a": 14.448, "b": 6.645, "c": 5.904}, "sites": [["C", "4c", 0.0795, 0.25, 0.0447], ["C", "4c", 0.2289, 0.25, 0.8602], ["C", "4c", 0.2934, 0.25, 0.654], ["C", "8d", 0.0961, 0.0661, 0.6921], ["H", "4c", 0.005, 0.25, 0.0146], ["H", "8d", 0.0208, 0.0707, 0.6836], ["H", "8d", 0.101, 0.1149, 0.1349], ["H", "8d", 0.1207, 0.5654, 0.7847], ["H", "8d", 0.1268, 0.071, 0.5245], ["H", "8d", 0.2435, 0.1168, 0.9616], ["O", "4c", 0.2608, 0.25, 0.4576], ["O", "4c", 0.3775, 0.25, 0.7094], ["N", "4c", 0.126, 0.25, 0.8184]], "relaxed_in": "r²SCAN+rVV10", "starting_structure": "a measured one from the Crystallography Open Database"}, "ground_state": {"method": "r²SCAN+rVV10", "program": "dft", "energy_above_hull_meV_per_atom": 143, "magnetic_order": "none"}, "notes_on_the_results": {"notes": ["The remaining notes are on the crystal's structure and ground state.", "Its volume ends 7% smaller than in the measured structure from which it began. The calculation leaves out thermal and zero-point expansion.", "Another structure of this formula, a measured one (COD 2005161) in space group P-1, made of separate C₅H₁₁O₂N molecules whose atoms are bonded differently, lies 78 meV per atom below the crystal."], "on_the_method": {"known_error": "We have no test on crystals of molecules or on bands as narrow as its holes', whose masses depend strongly on the functional, and whose real carriers often hop as small polarons."}}, "run_times": {"this_property": ["r²SCAN+rVV10 single point with band energies, 7 runs (76 atoms, 18 k-points): from 7 s (bands at 27 k-points) to 67 s (bands at 248 k-points) on 16 vCPUs, summing to 4.3 min.", "BoltzTraP2, band interpolation and Boltzmann transport (76 atoms, 12 bands, 445 irreducible k-points): 8 s on 4 vCPUs (AMD EPYC).", "Together these used 69 vCPU-minutes."]}}